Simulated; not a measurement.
{"formula": "Y2Ta3Si4", "space_group": "P2_1/c", "property": "optical response and colour of a metal", "method": {"name": "r²SCAN", "program": "dft", "known_error": "In our tests on 21 metals, its reflectance near 633 nm missed the measured one by 4 percentage points in the median, but by 19 to 28 in copper, TiN and AuAl₂, and in an earlier test by 38 in VN."}, "notes": ["The spectrum is that of independent particles, without local fields or spin–orbit coupling. The free electrons' damping isn't calculated, but taken as 0.1 eV. The transitions between bands are smeared by 0.1 eV, and their lifetimes, which would smooth peaks and dips, are left out.", "A reflectance is a flat surface's at normal incidence, and the colour is that of its mirror reflection in daylight. They and ε are means over polarisations. The film is free-standing and has that mean ε, and the sunlight is AM1.5G. The sphere is far smaller than the wavelength, and a value for a range is a mean over photon energy.", "The lowest plasmon is taken as the first energy at which ε₁ rises through zero with an ε₂ under 2, or under 5 if that zero is sharp. The strongest peak of energy loss can lie far higher. Over 8 eV ε₁ often grazes zero, so the plasmon can be many eV wide, and another zero could have counted. Its energy hasn't been tested against measurement."], "values": {"unscreened_plasma_energy_of_free_electrons_eV": 2.57, "least_unscreened_plasma_energy_over_polarisations_eV": 2.31, "polarisation_of_plasmon_and_onset": "in the direction in which the crystal conducts best", "lowest_plasmon_eV": 18.12, "interband_onset_eV": null, "reflectance_percent": {"450 nm": 45, "550 nm": 47, "633 nm": 49, "650 nm": 50}, "permittivity_at_633_nm": {"ε1": 4.6, "ε2": 19}, "interband_ε2": {"0.5 eV": 46, "0.75 eV": 30, "1 eV": 30, "1.25 eV": 28, "1.5 eV": 23, "2 eV": 18, "3 eV": 14, "5 eV": 10}, "colour_CIELAB": {"L*": 74, "a*": 2, "b*": 2, "C*": 2}, "sunlight_absorbed_by_an_opaque_piece_percent": 48, "daylight_through_a_10_nm_film_percent": 26, "width_of_hyperbolic_range_eV": 0.0, "absorption_of_a_small_sphere_in_water_um2_per_um3": {"400 to 700 nm": 13, "700 to 1350 nm": 5.1}, "mean_interband_ε2_from_800_to_2500_nm": 30}, "structure": {"cell": {"a": 7.006, "b": 7.021, "c": 6.865, "beta": 108.8}, "sites": [["Y", "4e", 0.3126, 0.1694, 0.4351], ["Ta", "2a", 0, 0, 0], ["Ta", "4e", 0.2432, 0.6762, 0.2523], ["Si", "4e", 0.0064, 0.1253, 0.6281], ["Si", "4e", 0.4159, 0.5367, 0.6317]], "relaxed_in": "r²SCAN", "starting_structure": "a calculated one from the Alexandria database"}, "ground_state": {"method": "r²SCAN", "program": "dft", "energy_above_hull_meV_per_atom": 0, "magnetic_order": "none"}, "notes_on_the_results": {"notes": ["The free electrons' plasma energy is 2.57 eV (2.8 along b, 2.6 at 31° from a and 2.3 at 49° from c). The plasmon is given for light polarised in the direction in which the crystal conducts best. That polarisation's ε₁ first rises through zero at 0.63 eV, but with an ε₂ of 32 that is too damped to count as a plasmon. The lowest zero that is sharp, or has little loss, is the plasmon at 18.12 eV.", "For light polarised in the direction in which the crystal conducts best, the ε₂ of the transitions between bands is already over 1 at 0.3 eV, the lowest energy that is looked at, so no onset is given. A clear window, in which it stays under 1 just above the plasmon, is looked for only where the plasmon lies under 5 eV.", "The absorption of a small sphere of it in water has no strong, clear peak between 0.5 and 5 eV, but rises to 42 μm² per μm³ by 5 eV. The sphere's plasmon needs ε₁ near −3.5 and a small ε₂.", "From 0.48 eV to 0.79 eV, ε₁ is negative for one polarisation and positive for another, and that is the widest of several such stretches. But to count as hyperbolic it has to be larger in size than ε₂ in both, and no such range is 0.05 eV wide. Within that stretch it comes nearest at 0.60 eV, where ε is −7.7 + 49i at 16° from a and 5.5 + 36i at 35° from c."]}, "run_times": {"this_property": ["r²SCAN single point with independent-particle optics (18 atoms, 180 k-points, 222 bands, k·p interpolation between the k-points): 62 s on 16 vCPUs (AMD EPYC)."]}}